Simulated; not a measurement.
{"formula": "Ag2Al2TeSe3", "space_group": "C2", "property": "point defect", "of": {"defect": "Se vacancy", "site": ["Se", "4c", 0.2495, 0.2697, 0.7107]}, "method": {"name": "HSE06 supercell at one k-point, with the atoms held where r²SCAN+rVV10 left them after a search in PBEsol, and corrected for its size", "program": "VASP 6.6.1, with our DFT code for the band gap and the permittivities, and pydefect 0.10.1 for the correction", "known_error": "Seven anion vacancies' levels were 0.5 eV from measured ones on average."}, "notes": ["Charges from +2 to −4 were calculated, in a supercell of 48 atoms whose images lie 11.1 Å apart. There, at one mean-value k-point, away from Γ, VASP relaxed 21 defect structures with PBEsol, and then, with r²SCAN+rVV10, the best at each charge that the defect held. A relaxation stops, often at its first step in the second functional, once it is predicted to gain under 4 meV more in the first or 8 meV in the second, and that gain is counted. One that runs out of steps may have up to 50 meV left. The size correction (after Kumagai and Oba) uses a static permittivity of 8.4 to 8.9 by axis. Of two sites it is on the one that is lowest at a charge of +2, by 0.21 eV in PBEsol. Its other charges were started only there, and on another site its levels may differ.", "Only the nearest neighbours are listed, so longer bonds may be left out.", "The remaining notes are on the crystal's structure and ground state.", "r²SCAN+rVV10 puts Cu's and Ag's filled d levels too high, so such a compound's gap is typically 0.6 to 1.1 eV too narrow, and can close."], "structure": {"cell": {"a": 12.573, "b": 6.013, "c": 6.137, "beta": 117.71}, "sites": [["Ag", "4c", 0.133, 0, 0.873], ["Al", "4c", 0.129, 0.5251, 0.3892], ["Te", "2a", 0, 0.2886, 0], ["Se", "2b", 0, 0.7369, 0.5], ["Se", "4c", 0.2495, 0.2697, 0.7107]], "relaxed_in": "r²SCAN+rVV10", "starting_structure": "a calculated one from the Open Quantum Materials Database"}, "values": {"host_band_gap_eV": 2.19, "stable_charges": [2, 0, -1], "transition_levels": [{"charges": "+2/0", "above_valence_band_eV": 0.65, "below_conduction_band_eV": 1.55}, {"charges": "0/-1", "above_valence_band_eV": 1.82, "below_conduction_band_eV": 0.37}]}, "ground_state": {"method": "r²SCAN+rVV10", "program": "our DFT code", "energy_above_hull_meV_per_atom": 29, "magnetic_order": "none"}, "notes_on_the_results": {"notes": ["VASP then ran HSE06 on five of the defect's structures and on the perfect cell, with the atoms held. Those are the states that were stable in r²SCAN or might become so, and the hybrid hasn't tested any other charge. The valence-band top is the perfect cell's highest level, moved by r²SCAN's step from its k-point to the true top, and the gap of 2.2 eV is HSE06's by our DFT code. These values leave out spin–orbit coupling, which narrows the ground state's gap by 0.06 eV.", "As the Fermi level rises through the gap, the defect's charge goes from +2 to 0, then −1. (+2/0) lies 0.65 eV above the valence-band top and 1.55 eV below the conduction-band bottom. It takes more than one electron at once (negative U), and there the charge +1 lies 0.91 eV higher. (0/−1) lies 1.82 eV above the valence-band top and 0.37 eV below the conduction-band bottom.", "Counting from the valence-band top, the study from r²SCAN+rVV10's energies, in the same gap, has (+2/0) at 0.45 eV; (0/−1) at 1.80 eV.", "At a charge of +2, one Al atom nearby moves 1.2 Å away from the site, and then has 2 Se at 2.35 Å, 1 Te at 2.54 Å and 1 Ag at 2.77 Å, while one other Al atom moves 1.1 Å away from the site. At a charge of 0, one Ag atom nearby moves 1.5 Å towards the site, and then has 1 Ag at 2.66 Å, 2 Al at 2.81 Å, 1 Te at 2.81 Å and 1 Se at 3.14 Å, while one other Ag atom moves 1.4 Å towards the site. At a charge of −1, with one unpaired electron and 72% of the atoms' spin on two Al, two Ag, one Te and one Se, one Ag atom nearby moves 1.6 Å towards the site, and then has 1 Ag at 2.65 Å, 2 Al at 2.66 to 2.84 Å, 1 Te at 2.83 Å and 1 Se at 3.21 Å, while one other Ag atom moves 1.5 Å towards the site."]}, "run_times": {"this_property": ["Our DFT code, r²SCAN single point, 2 runs (8 atoms): 8 s (50 k-points) and 30 s (200 k-points) on 4 vCPUs.", "Our DFT code, r²SCAN single point with band energies, 2 runs (8 atoms, 50 k-points): 9 s (bands at 5 k-points) and 18 s (bands at 106 k-points) on 4 vCPUs (AMD EPYC).", "Our DFT code, HSE06 single point with band energies (8 atoms, 50 k-points, bands at 3 k-points): 92 s on 16 vCPUs (AMD EPYC).", "Our DFT code, r²SCAN single point with band energies (8 atoms, 5×5×5 k-mesh, bands at 4 k-points): 18 s on 4 vCPUs (AMD EPYC).", "Our DFT code, r²SCAN DFPT Γ-point phonons, permittivity and Born charges with their ground state (8 atoms, 75 k-points, 7×7×7 k-mesh for the density and further k-points of its own for the field's response): 78 s on 16 vCPUs (AMD EPYC).", "pydefect, finite-size charge corrections, 35 runs: 2 to 5 s each on 4 vCPUs (AMD EPYC), summing to 99 s.", "Its runs, timed or not, include those on the perfect crystal, and the semilocal search for the defect's structures."]}}